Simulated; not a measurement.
{"formula": "La3Rh2Cu2Si4", "space_group": "Immm", "property": "orbital make-up of the electronic states", "method": {"name": "r²SCAN, with Löwdin's projections of the states", "program": "our DFT code", "known_error": "In our tests on 61 crystals, our DFT code and VASP agreed within 0.05 eV on a centre and 1 point on a share nine times in ten, but another choice of orbitals often changes a share by 10 to 60% of itself, and typically moves a centre by 0.1 eV, or by 0.3 for an early metal's d and 0.7 for a metal's p."}, "notes": ["Our DFT code projects the states on free atoms' orbitals, made orthogonal by Löwdin's method, and our own script averages over energy, so counts and shares are approximate.", "A shell's centre is the mean energy of the middle 80% of its filled states, over all its element's atoms, and its marks are the means around their 10% and 90% points. Its count includes its share of the bonds, so a formally empty shell has one too.", "Energies are from the Fermi level, and states are counted down to −12 eV, or −17 for La 5d and Si 3p. A shell may have gaps between its marks, so its centre is a mean and needn't be a level. Weight in a distant band can pull a mark far out, and the centre too.", "Densities of states are of both spins, and are converged to about 5%, except beside narrow peaks and in dips. Those at the Fermi level are averaged over about 0.1 eV, so beside a steep edge they take in its tail.", "The rest of the states lies in shells that aren't named, such as most elements' outer s, or in no orbital, as between the atoms. Most metals' empty p shells aren't projected on, so their neighbours' counts and shares take in part of that weight.", "The d shell of La is wide enough to take in part of the neighbours' states, so its weight in the filled states and at the Fermi level can be too high.", "The f shell of La is empty in the free atom, so its count is mixed in from other states, and its weight in the filled states and at the Fermi level depends much on the projection."], "structure": {"cell": {"a": 4.167, "b": 4.242, "c": 24.383}, "sites": [["La", "2a", 0, 0, 0], ["La", "4j", 0.5, 0, 0.1497], ["Rh", "4j", 0.5, 0, 0.4018], ["Cu", "4i", 0, 0, 0.249], ["Si", "4i", 0, 0, 0.4507], ["Si", "4j", 0.5, 0, 0.3015]], "relaxed_in": "r²SCAN", "starting_structure": "a calculated one from the Open Quantum Materials Database"}, "values": {"filled_shells": {"La 5d": {"electrons_per_atom": 2.1, "centre_eV": -2.59, "lower_mark_eV": -7.3, "upper_mark_eV": -0.4}, "La 4f": {"electrons_per_atom": 0.2, "centre_eV": -1.72, "lower_mark_eV": -4.6, "upper_mark_eV": -0.2}, "Rh 4d": {"electrons_per_atom": 8.4, "centre_eV": -2.51, "lower_mark_eV": -4.1, "upper_mark_eV": -1.0}, "Cu 3d": {"electrons_per_atom": 9.7, "centre_eV": -3.46, "lower_mark_eV": -4.3, "upper_mark_eV": -2.4}, "Si 3p": {"electrons_per_atom": 3.0, "centre_eV": -2.85, "lower_mark_eV": -6.1, "upper_mark_eV": -0.5}}, "states_at_the_fermi_level_per_eV_per_atom": 0.62, "mean_states_per_eV_per_atom_in_ranges_from_the_fermi_level": {"−1.5 to 0 eV": 0.64, "−0.3 to 0 eV": 0.6, "0 to 0.3 eV": 0.6, "0 to 1.5 eV": 0.48}, "shares_at_the_fermi_level_percent": {"Si 3p": 34, "La 5d": 28, "Rh 4d": 20, "La 4f": 4, "Cu 3d": 4, "the rest": 9}, "states_at_the_fermi_level_per_eV_per_atom_of_its_element": {"La 5d": 0.64, "La 4f": 0.098, "Rh 4d": 0.67, "Cu 3d": 0.14, "Si 3p": 0.58}}, "ground_state": {"method": "r²SCAN", "program": "our DFT code", "energy_above_hull_meV_per_atom": 76, "magnetic_order": "none"}, "notes_on_the_results": {"notes": ["Within 1.5 eV of the Fermi level the density of states, per eV and atom and averaged over about 0.1 eV, is highest (0.72) at the lower end of that range. Within 1.5 eV of the Fermi level it is lowest (0.33) at +0.95 eV."]}, "run_times": {"this_property": ["Our DFT code, r²SCAN single point with density of states (11 atoms, 9×9×9 k-mesh, 16×16×16 k-mesh for the density of states): 1.8 min on 16 vCPUs (Intel Xeon)."]}}